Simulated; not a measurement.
{"formula": "Ba2In5P5", "space_group": "Pnma", "property": "band gap", "method": {"name": "HSE06, without phonons or spin–orbit coupling, but for the values that name the coupling", "program": "dft"}, "structure": {"cell": {"a": 17.316, "b": 4.17, "c": 17.519}, "sites": [["Ba", "4c", 0.0196, 0.25, 0.1216], ["Ba", "4c", 0.0415, 0.25, 0.63], ["In", "4c", 0.1576, 0.25, 0.3102], ["In", "4c", 0.1717, 0.25, 0.9412], ["In", "4c", 0.2897, 0.25, 0.6258], ["In", "4c", 0.3134, 0.25, 0.2767], ["In", "4c", 0.3298, 0.25, 0.9725], ["P", "4c", 0.084, 0.25, 0.4412], ["P", "4c", 0.1046, 0.25, 0.8088], ["P", "4c", 0.3025, 0.25, 0.1249], ["P", "4c", 0.3849, 0.25, 0.5116], ["P", "4c", 0.3917, 0.25, 0.7353]], "relaxed_in": "r²SCAN+rVV10", "starting_structure": "a measured one from the Crystallography Open Database"}, "values": {"band_gap_eV": 0.86, "gap_type": "direct", "valence_top_at": "Γ", "conduction_bottom_at": "Γ", "least_direct_gap_eV": 0.86, "band_gap_with_spin_orbit_eV": 0.86}, "ground_state": {"method": "r²SCAN+rVV10", "program": "dft", "energy_above_hull_meV_per_atom": 0, "band_gap_eV": 0.59, "magnetic_order": "none"}, "notes_on_the_results": {"notes": ["Spin–orbit coupling doesn't change the gap in r²SCAN on this structure, and so is taken not to change HSE06's."], "on_the_method": {"known_error": "In our tests on 27 semiconductors to which it gave under 1 eV, HSE06 missed the measured gap by 0.2 eV on average."}}, "run_times": {"this_property": ["HSE06 single point with band energies (48 atoms, 5 k-points, bands at 6 k-points): 1.8 min on 32 vCPUs (AMD EPYC).", "r²SCAN single point (48 atoms, 8 k-points): 37 s on 4 vCPUs (AMD EPYC).", "r²SCAN single point (48 atoms, 40 k-points): 25 s on 16 vCPUs (AMD EPYC).", "r²SCAN single point with band energies, 2 runs (48 atoms, 24 k-points): 30 s (bands at 5 k-points) and 77 s (bands at 68 k-points) on 16 vCPUs (AMD EPYC).", "r²SCAN+SOC single point with band energies (48 atoms, 20 k-points, with a search for the band edges over many further k-points): 1.7 min on 16 vCPUs (AMD EPYC).", "Together these used 2.0 vCPU-hours.", "Of these, the runs added for a study of the band edges with spin–orbit coupling (methods run: r²SCAN, r²SCAN+SOC) used 65 vCPU-minutes.", "A calculation may also rest on runs that weren't added for it."]}}